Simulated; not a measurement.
{"formula": "AlN", "space_group": "P6_3mc", "property": "point defect", "of": {"defect": "interstitial As"}, "method": {"name": "r²SCAN supercell at one k-point, searched from several starting structures in PBEsol, corrected for its size, and set against HSE06's band edges, with the energies of the states that are stable or nearly so from a larger supercell of 156 atoms", "program": "VASP 6.6.1, with our DFT code for the band edges and the permittivity, and pydefect 0.10.1 for the correction", "known_error": "This sort of defect wasn't checked systematically, but donors' levels deeper than 0.1 eV were 0.4 eV from measured ones on average, and anion vacancies' 0.6 eV; formation energies were 0.5 eV off for Schottky and Frenkel pairs, nearly all in halides, and a like calculation of neutral oxygen vacancies was 0.8 eV off; those tests had no larger supercell."}, "notes": ["Charges from +5 to −3 were calculated, in a supercell of 64 atoms whose images lie 9.6 Å apart. There, at one mean-value k-point, away from Γ, VASP relaxed 30 defect structures with PBEsol, and then, with r²SCAN, the best at each charge that the defect held. A relaxation stops, often at its first step in the second functional, once it is predicted to gain under 4 meV more in the first or 8 meV in the second, and that gain is counted. One that runs out of steps may have up to 50 meV left. The size correction (after Kumagai and Oba) uses a static permittivity of 7.7 to 9.1 by axis.", "The remaining notes are on the crystal's structure and ground state.", "The gap in r²SCAN is typically 20 to 30% too narrow, by our tests."], "caution": "Some of these results are doubtful; see the notes after them.", "values": {"host_band_gap_eV": 5.6, "stable_charges": null, "transition_levels": [{"charges": "+5/+3", "above_valence_band_eV": 0.64, "below_conduction_band_eV": 4.96}, {"charges": "+3/+2", "above_valence_band_eV": 2.0, "below_conduction_band_eV": 3.6}, {"charges": "+2/+1", "above_valence_band_eV": null, "below_conduction_band_eV": null}, {"charges": "+1/0", "above_valence_band_eV": null, "below_conduction_band_eV": null}, {"charges": "0/-1", "above_valence_band_eV": 3.53, "below_conduction_band_eV": 2.07}], "formation_energy_with_fermi_level_at_valence_band_top_eV": {"+5": 1.69, "+4": 2.93, "+3": 2.98, "+2": 4.97, "+1": null, "0": 9.48, "-1": 13.01, "-2": 18.92, "-3": 24.55}, "formation_energy_with_fermi_level_in_mid_gap_eV": 9.48, "growth_for_these_energies": {"favours_the_defect": "most", "chemical_potentials_from_elements_at_0_K_eV": {"As": 0.0}, "in_equilibrium_with": ["elemental As"]}, "unpaired_electrons": {"+5": 0, "+3": 0, "+2": 1, "+1": 0, "0": 1, "-1": 0}}, "structure": {"cell": {"a": 3.107, "c": 4.979}, "sites": [["Al", "2b", "1/3", "2/3", 0], ["N", "2b", "1/3", "2/3", 0.3816]], "relaxed_in": "r²SCAN", "starting_structure": "a measured one from the Crystallography Open Database"}, "ground_state": {"method": "r²SCAN", "program": "our DFT code", "energy_above_hull_meV_per_atom": 0, "magnetic_order": "none"}, "notes_on_the_results": {"notes": ["Aligned by the mean electrostatic potential, HSE06's valence-band top lies 0.67 eV below r²SCAN's, and its conduction-band bottom 0.02 eV above r²SCAN's, whose gap is 4.91 eV with the supercell's settings. Unless it is said below, a deep level stays put while those edges move, so its depth changes by that edge's shift.", "With r²SCAN, VASP also relaxed the states that are stable or nearly so in a larger supercell, of 156 atoms whose images lie 12.3 Å apart, and corrected them likewise. That changed their energies by −0.58 eV at +5, −0.46 eV at +4, −0.26 eV at +3, −0.15 eV at +2, −0.16 eV at +1, +0.04 eV at 0, +0.15 eV at −1 and +0.40 eV at −3. The results include those changes, while the structures, the relaxation that follows a capture and any other state's energy are the first cell's. Counting from the valence-band top, the first cell alone gave (+5/+3) at 0.48 eV; (+3/+2) at 1.88 eV; (+2/0) at 2.16 eV; (0/−1) at 3.42 eV. Not all of that is settled. A still larger cell might move (+5/+3), (+3/+2) and (0/−1) by up to as much again, either way.", "The level (+5/+3) takes more than one electron at once (negative U), and there the charge +4 lies 0.60 eV higher.", "At a charge of −1, it has 1 N at 1.87 Å and 2 Al at 2.21 to 2.26 Å, and one N atom has moved 1.3 Å away from it. At a charge of 0, with one unpaired electron and 50% of the atoms' spin on one As, it has 1 N at 1.80 Å, and one N atom has moved 1.2 Å away from it. At a charge of +2, with one unpaired electron and 43% of the atoms' spin on one As, it has 1 N at 1.81 Å, and one Al atom has moved 1.1 Å away from it. At a charge of +3, it has 3 N at 1.81 to 2.20 Å, and one Al atom has moved 0.9 Å away from it. At a charge of +5, it has 4 N at 1.78 to 1.84 Å, and one Al atom has moved 1.8 Å away from it.", "At a charge of −3 it or the atoms near it can rearrange, but the best such structure that was found misses being stable by 0.34 eV where it comes nearest: it has 4 Al at 2.11 to 2.28 Å and 1 N at 2.50 Å, and one N atom has moved 2.0 Å away from it.", "The following capture's numbers are only for information, and aren't settled, since the energy of one of its two charges isn't. At a charge of +2 the defect can capture an electron from the conduction-band bottom, which frees 2.86 eV. Its luminescence isn't settled, since with the atoms held the charge of +1 came out below its relaxed state, so these numbers are only for information. The relaxation is −0.15 eV within the cell, and 0.11 eV with the correction for its size, which would put the emission's peak at 2.75 eV. This capture is at the level (+2/+1), 2.74 eV above the valence-band top and 2.86 eV below the conduction-band bottom. That isn't among the levels above, since the state at a charge of +1 misses being stable by 0.49 eV where it comes nearest. In that state, it has 2 N at 1.83 to 2.12 Å and 1 Al at 2.21 Å, and one N atom has moved 0.8 Å away from it.", "At a charge of +5 the correction for the cell's size is 7.9 eV. It takes the charge as a point, and hasn't been tested here at so high a charge, so what rests on that state is less sure than usual.", "At a charge of +1 the search missed a lower structure, that of the next charge, so its energy and levels aren't settled.", "These numbers aren't settled, and are only for information. The charges that came out stable are +5, +3, +2, 0 and −1. With the Fermi level at the valence-band top, the formation energy came out at 7.72 eV at a charge of +1. Counted from the valence-band top, the runs put the level (+2/0) at 2.25 eV.", "The size correction reaches 7.9 eV in the first supercell, so the energy at a charge of +5, +4, +3 and +2 is less sure. The level (+5/+3) lies inside r²SCAN's own valence band, and would leave the gap if it moved with that edge to HSE06's. Each charge's spin was chosen at a k-point that splits degenerate levels, and in PBEsol unless another came close there, so a higher one may be the true one. Only its likeliest places were calculated, so a lower one may have been missed. Only the nearest neighbours are listed, so longer bonds may be left out. HSE06 often makes so wide a gap too narrow, by a few tenths of an eV or, in the widest, by over 2 eV, so levels may lie further from one edge or both than is given, and one just inside the true gap may be missed. The edges' error also passes into the formation energies of charged states, and of those with a shallow or localised carrier.", "This defect has no settled list of stable charges in r²SCAN, HSE06 or DD-RSH-CAM, so the functionals aren't compared on those, or on whether it has donor or acceptor levels. Of the levels that can be compared, (+5/+3) differs most: r²SCAN, HSE06 and DD-RSH-CAM put it 11%, 11% and 21% of the way up their gaps, and differ by 10% of the gap. Levels that aren't settled in r²SCAN, HSE06 or DD-RSH-CAM are left out of this comparison, and the functionals may differ more on those. These results aren't independent: each hybrid starts from r²SCAN's structures and spins and tries no other charge, and r²SCAN takes HSE06's band edges.", "Across a series of dopants between the atoms in this crystal, r²SCAN, HSE06 and DD-RSH-CAM mostly agree on the trend of the levels that all three give as values. Among 12 dopants, 110 pairs of those levels have the same charges and lie at least 5% of the gap apart in some functional, and all three put 99 of these pairs in the same order. That leaves out any level that one of them doesn't settle, on which they may agree less. On whether a dopant can turn positive, negative, both or neither anywhere in the gap, they agree for 7 of the 10 whose stable charges all three give.", "The remaining notes are on the crystal's structure and ground state.", "Only estimates put some other structures of this formula higher, so one may still be lower. They rest partly on a stored DFT result in our DFT code's r²SCAN, and partly on structures that a learned potential relaxed, and DFT didn't."]}, "run_times": {"this_property": ["Our DFT code, r²SCAN single point (4 atoms, 320 k-points): 4 s on 4 vCPUs (AMD EPYC).", "Our DFT code, HSE06 single point (4 atoms, 144 k-points): 3 s on 16 vCPUs (AMD EPYC).", "Our DFT code, r²SCAN single point with band energies (4 atoms, 600 k-points, bands at 4 k-points): 4 s on 4 vCPUs (AMD EPYC).", "Our DFT code, r²SCAN DFPT Γ-point phonons, permittivity and Born charges with their ground state (4 atoms, 320 k-points, further k-points of its own for the field's response): 8 s on 4 vCPUs (Intel Xeon).", "pydefect, finite-size charge corrections, 52 runs: 2 to 4 s each on 4 vCPUs, summing to 2.1 min.", "Its runs, timed or not, include those on the perfect crystal, and any on an element, but not those behind its hull of competing phases."]}}